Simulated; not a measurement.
{"formula": "SrSc3(BO3)4", "space_group": "R32", "property": "phonon spectrum", "method": {"name": "harmonic phonons by finite displacements in r²SCAN", "program": "The DFT code for the forces and phonopy 4.13 for the interpolation, with our own scripts for the force constants and sums", "known_error": "In our tests on crystals that r²SCAN makes magnetic metals, the highest optical frequency at Γ, without any longitudinal shift, was typically 4% from the measured one and at worst 19% (12 crystals), but it gave a stable ferromagnet (hcp Co) a large imaginary mode in two programs."}, "notes": ["The force constants are from frozen waves at 4 distinct wavevectors, on a superlattice that is at least 12 Å across.", "The electrons are smeared by 0.15 eV, which weakens any anomaly that comes from the Fermi surface.", "The sums over the modes are given whether or not the crystal survives to each temperature, and leave out anharmonicity, thermal expansion, the electrons' part and the spins' part.", "The k-points can move a metal's low modes far: in our tests a denser mesh raised one by half in one metal, and made a large imaginary one real in another.", "The spectrum is that of this magnetic state, and weak moments that the real metal lacks could hide an instability.", "An instability that the Fermi surface causes between the calculated wavevectors could be missed, as could a weak one to a uniform strain.", "The Debye temperature is that of a Debye spectrum with the same mean frequency, and can lie far from the usual one, which rests on the sound waves.", "The dispersion's lines are in the reciprocal axes of the conventional cell, and run from Γ up to the wave that doubles the primitive cell. A point with * is interpolated, which is least sure for the lowest branches, and can make a real mode imaginary.", "Wavevectors q are in the reciprocal axes of the conventional cell. After ≡ comes the shortest equivalent one.", "The remaining notes are on the crystal's structure and ground state.", "Without a U, r²SCAN can turn an insulating oxide or halide with moments into a metal.", "r²SCAN can give a metal moments that are too large, or that the real one lacks, and can choose the wrong order."], "caution": "Some of these results are doubtful; see the notes after them.", "values": {"has_imaginary_modes": false, "highest_frequency_cm-1": 1285, "optical_frequencies_at_gamma_cm-1": [58, 88, 88, 137, 137, 154, 162, 162, 166, 182, 202, 211, 211, 225, 225, 228, 258, 258, 261, 275, 280, 280, 321, 321, 331, 359, 359, 361, 367, 367, 405, 405, 423, 514, 514, 546, 572, 572, 574, 616, 616, 685, 716, 716, 723, 909, 914, 914, 990, 1199, 1199, 1210, 1211, 1211, 1257, 1263, 1263], "frequencies_at_zone_boundary_cm-1": {"q = (1/2, 0, 1/2)": [55, 74, 98, 102, 108, 121, 126, 153, 162, 162, 172, 188, 190, 207, 207, 214, 215, 221, 230, 239, 252, 254, 262, 278, 294, 296, 320, 338, 354, 355, 361, 368, 376, 381, 413, 415, 517, 524, 542, 568, 570, 582, 603, 614, 695, 697, 721, 727, 890, 905, 935, 951, 1193, 1197, 1205, 1221, 1234, 1259, 1264, 1271], "q = (0, 1/2, 1) ≡ (1/2, 1/2, 0)": [61, 78, 106, 120, 129, 138, 147, 155, 166, 167, 181, 192, 192, 203, 204, 208, 215, 222, 231, 245, 254, 256, 273, 282, 284, 295, 311, 332, 348, 352, 357, 373, 378, 384, 398, 434, 517, 529, 536, 564, 567, 587, 596, 604, 688, 715, 719, 721, 886, 906, 919, 921, 1193, 1196, 1214, 1221, 1248, 1254, 1269, 1279], "q = (0, 0, 3/2) ≡ (0, 1, 1/2)": [101, 106, 106, 130, 130, 133, 133, 144, 176, 186, 186, 192, 200, 200, 211, 221, 221, 228, 228, 249, 263, 263, 263, 288, 288, 288, 298, 331, 341, 341, 352, 355, 355, 430, 430, 430, 531, 531, 531, 557, 557, 585, 593, 593, 697, 697, 720, 737, 882, 884, 884, 927, 1197, 1197, 1202, 1245, 1245, 1273, 1273, 1283]}, "dispersion_cm-1": {"(ζ, 0, 0)": {"ζ = 0": [0, 0, 0, 58, 88, 88, 137, 137, 154, 162, 162, 166, 182, 202, 211, 211, 225, 225, 228, 258, 258, 261, 275, 280, 280, 321, 321, 331, 359, 359, 361, 367, 367, 405, 405, 423, 514, 514, 546, 572, 572, 574, 616, 616, 685, 716, 716, 723, 909, 914, 914, 990, 1199, 1199, 1210, 1211, 1211, 1257, 1263, 1263], "ζ = 3/4*": [71, 84, 101, 115, 129, 142, 148, 150, 165, 168, 181, 185, 192, 197, 205, 213, 219, 224, 235, 242, 256, 259, 272, 279, 287, 294, 316, 334, 344, 352, 357, 365, 369, 383, 406, 437, 519, 531, 537, 560, 568, 584, 596, 606, 688, 716, 718, 721, 888, 896, 911, 941, 1194, 1196, 1206, 1226, 1243, 1255, 1270, 1281], "ζ = 3/2": [61, 78, 106, 120, 129, 138, 147, 155, 166, 167, 181, 192, 192, 203, 204, 208, 215, 222, 231, 245, 254, 256, 273, 282, 284, 295, 311, 332, 348, 352, 357, 373, 378, 384, 398, 434, 517, 529, 536, 564, 567, 587, 596, 604, 688, 715, 719, 721, 886, 906, 919, 921, 1193, 1196, 1214, 1221, 1248, 1254, 1269, 1279]}, "(ζ, ζ, 0)": {"ζ = 0": [0, 0, 0, 58, 88, 88, 137, 137, 154, 162, 162, 166, 182, 202, 211, 211, 225, 225, 228, 258, 258, 261, 275, 280, 280, 321, 321, 331, 359, 359, 361, 367, 367, 405, 405, 423, 514, 514, 546, 572, 572, 574, 616, 616, 685, 716, 716, 723, 909, 914, 914, 990, 1199, 1199, 1210, 1211, 1211, 1257, 1263, 1263], "ζ = 1/3*": [51, 73, 95, 107, 117, 139, 148, 153, 163, 173, 184, 186, 194, 194, 204, 208, 214, 227, 237, 241, 249, 257, 272, 274, 289, 303, 315, 334, 350, 356, 356, 368, 374, 386, 397, 429, 520, 524, 538, 566, 567, 586, 603, 606, 687, 715, 718, 721, 887, 916, 918, 934, 1194, 1194, 1213, 1218, 1244, 1255, 1268, 1274], "ζ = 1/2": [61, 78, 106, 120, 129, 138, 147, 155, 166, 167, 181, 192, 192, 203, 204, 208, 215, 222, 231, 245, 254, 256, 273, 282, 284, 295, 311, 332, 348, 352, 357, 373, 378, 384, 398, 434, 517, 529, 536, 564, 567, 587, 596, 604, 688, 715, 719, 721, 886, 906, 919, 921, 1193, 1196, 1214, 1221, 1248, 1254, 1269, 1279]}, "(0, 0, ζ)": {"ζ = 0": [0, 0, 0, 58, 88, 88, 137, 137, 154, 162, 162, 166, 182, 202, 211, 211, 225, 225, 228, 258, 258, 261, 275, 280, 280, 321, 321, 331, 359, 359, 361, 367, 367, 405, 405, 423, 514, 514, 546, 572, 572, 574, 616, 616, 685, 716, 716, 723, 909, 914, 914, 990, 1199, 1199, 1210, 1211, 1211, 1257, 1263, 1263], "ζ = 3/4*": [78, 89, 103, 105, 108, 141, 144, 154, 156, 164, 175, 177, 180, 200, 200, 215, 222, 224, 236, 244, 246, 265, 269, 278, 289, 292, 325, 338, 348, 348, 360, 364, 367, 382, 408, 437, 514, 531, 540, 561, 571, 576, 601, 612, 691, 705, 720, 723, 898, 900, 906, 963, 1195, 1197, 1204, 1214, 1239, 1259, 1264, 1278], "ζ = 3/2": [101, 106, 106, 130, 130, 133, 133, 144, 176, 186, 186, 192, 200, 200, 211, 221, 221, 228, 228, 249, 263, 263, 263, 288, 288, 288, 298, 331, 341, 341, 352, 355, 355, 430, 430, 430, 531, 531, 531, 557, 557, 585, 593, 593, 697, 697, 720, 737, 882, 884, 884, 927, 1197, 1197, 1202, 1245, 1245, 1273, 1273, 1283]}}, "density_of_states": {"bin_width_cm-1": 100, "percent_of_modes": [5, 18, 20, 14, 3, 11, 4, 5, 2, 5, 0, 3, 10]}, "mean_frequency_cm-1": 491, "mean_frequency_by_element_cm-1": {"Sr": 119, "Sc": 239, "B": 851, "O": 466}, "debye_temperature_of_the_mean_frequency_K": 943, "widest_gap_cm-1": 203, "branch_groups": [{"branches": 36, "range_cm-1": [0, 444], "kinetic_energy_percent": {"O": 61, "Sc": 25}}, {"branches": 3, "range_cm-1": [511, 546], "kinetic_energy_percent": {"O": 84, "B": 14}}, {"branches": 5, "range_cm-1": [554, 616], "kinetic_energy_percent": {"O": 85, "B": 14}}, {"branches": 4, "range_cm-1": [685, 737], "kinetic_energy_percent": {"B": 74, "O": 26}}, {"branches": 4, "range_cm-1": [882, 990], "kinetic_energy_percent": {"O": 99}}, {"branches": 8, "range_cm-1": [1193, 1285], "kinetic_energy_percent": {"B": 69, "O": 31}}], "zero_point_energy_meV_per_atom": 91.4, "vibrational_free_energy_meV_per_atom": {"50 K": 91, "100 K": 90, "200 K": 83, "298 K": 69, "600 K": -6, "1000 K": -155}, "vibrational_entropy_J_per_K_mol_atoms": {"50 K": 0.9, "100 K": 3.8, "200 K": 10.6, "298 K": 16.5, "600 K": 29.9, "1000 K": 41.5}, "isochoric_heat_capacity_J_per_K_mol_atoms": {"50 K": 2.2, "100 K": 6.8, "200 K": 12.9, "298 K": 16.5, "600 K": 21.5, "1000 K": 23.5}, "isochoric_specific_heat_at_298_K_J_per_g_K": 0.72, "mean_on_site_force_constant_N_per_m": {"Sr": 92, "Sc": 179, "B": 557, "O": 297}, "rms_displacement_along_one_axis_at_298_K_Å": {"Sr": 0.097, "Sc": 0.077, "B": 0.078, "O": 0.096}, "rms_displacement_along_one_axis_at_0_K_Å": {"Sr": 0.044, "Sc": 0.044, "B": 0.054, "O": 0.06}, "rms_displacement_by_axis_at_298_K_Å": {"Sr": {"c": 0.097, "perpendicular to c": 0.098}, "Sc": {"c": 0.083, "perpendicular to c": 0.073}, "B": {"c": 0.087, "perpendicular to c": 0.074}, "O": {"c": 0.107, "perpendicular to c": 0.09}}}, "structure": {"cell": {"a": 9.84, "c": 8.083}, "sites": [["Sr", "3a", 0, 0, 0], ["Sc", "9d", 0.5512, 0, 0], ["B", "3b", 0, 0, 0.5], ["B", "9e", 0.4467, 0, 0.5], ["O", "9e", 0.5871, 0, 0.5], ["O", "9e", 0.8603, 0, 0.5], ["O", "18f", 0.023, 0.2179, 0.1884]], "relaxed_in": "r²SCAN", "starting_structure": "a calculated one from the Alexandria database"}, "ground_state": {"method": "r²SCAN", "program": "dft", "energy_above_hull_meV_per_atom": 40, "magnetic_order": "ferromagnetic", "kind_of_order_is_decided_in_this_method": false}, "notes_on_the_results": {"notes": ["The zone's boundary is listed only where a wave doubles the cell. The softest mode there has 49% of its kinetic energy on Sr, 31% on O and 16% on Sc. Sr moves furthest.", "It's calculated as a metal, without LO–TO splitting, so if the real crystal has a gap, the top of each band of modes may be too low.", "The forces are those of its calculated ferromagnetic order at 0 K.", "The remaining notes are on the crystal's structure and ground state.", "The magnetic order is undecided, since the lowest states are too close to rank with confidence.", "The ground state's Fermi level lies about 0.3 eV below a gap of about 4.9 eV, with 1 hole between them for every 20 atoms. A functional without exact exchange, or a high symmetry, can spread out a carrier that the real crystal traps."]}, "run_times": {"this_property": ["r²SCAN single point, 102 runs (spin-polarised): from 22 s (20 atoms, 6×6×6 k-mesh) to 2.2 min (40 atoms, 108 k-points) on 16 vCPUs, summing to 2.1 h.", "phonopy, phonon spectrum and thermal properties from given force constants (20 atoms): 2 s on 4 vCPUs (AMD EPYC).", "phonopy, phonon density of states from given force constants (20 atoms): 1 s on 4 vCPUs (AMD EPYC).", "phonopy, phonon dispersion from given force constants (20 atoms): 2 s on 4 vCPUs (AMD EPYC).", "Together these used 34 vCPU-hours."]}}